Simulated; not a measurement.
{"formula": "Cu2HgGeTe2Se2", "space_group": "Fmm2", "property": "electric field gradients and quadrupole couplings", "method": {"name": "r²SCAN+rVV10", "program": "our DFT code", "known_error": "These runs use's own PAW data, which differ from the ground state's."}, "notes": ["The gradients are for atoms at rest. Vzz is the tensor's principal value of largest size. A coupling is the size of eQVzz/h, for the isotope's tabulated quadrupole moment Q (Stone, IAEA, INDC(NDS)-0833, 2021).", "Spin–orbit coupling is left out, which can move the gradients at and beside Hg and Te. In our tests it moved some heavy elements' by next to nothing, and Bi's in Bi₂Se₃ by over half.", "We haven't compared a gradient at Hg with measurement, so the known error doesn't cover it.", "The remaining notes are on the crystal's structure and ground state.", "r²SCAN+rVV10 puts Cu's and Ag's filled d levels too high, so such a compound's gap is typically 0.6 to 1.1 eV too narrow, and can close."], "caution": "Some of these results are doubtful; see the notes after them.", "values": {"sites": {"Cu": {"Vzz_1e21_V_per_m2": 0.97, "asymmetry": 0.29, "isotope": "63Cu", "quadrupole_coupling_size_MHz": 5.16, "highest_NQR_line_MHz": 2.61}, "Hg": {"Vzz_1e21_V_per_m2": -10.3, "asymmetry": 0.49, "Vzz_axis": "along a", "isotope": "201Hg", "quadrupole_coupling_size_MHz": 96.5, "highest_NQR_line_MHz": 50.1}, "Ge": {"Vzz_1e21_V_per_m2": 1.32, "asymmetry": 0.43, "isotope": "73Ge", "quadrupole_coupling_size_MHz": 6.24, "highest_NQR_line_MHz": 1.02}, "Te": {"Vzz_1e21_V_per_m2": 39.5, "asymmetry": 0.87}, "Se": {"Vzz_1e21_V_per_m2": 26.0, "asymmetry": 0.23}}}, "structure": {"cell": {"a": 8.471, "b": 8.433, "c": 11.419}, "sites": [["Cu", "8b", 0.25, 0.25, 0], ["Hg", "4a", 0, 0, 0.233], ["Ge", "4a", 0, 0, 0.7293], ["Te", "8d", 0.2344, 0, 0.8764], ["Se", "8c", 0, 0.2294, 0.6009]], "relaxed_in": "r²SCAN+rVV10", "starting_structure": "a calculated one from the Open Quantum Materials Database"}, "ground_state": {"method": "r²SCAN+rVV10", "program": "our DFT code", "energy_above_hull_meV_per_atom": 29, "magnetic_order": "none"}, "repeats": [{"of": "a calculation of field gradients", "report": ["Electric field gradients at Hg, by VASP in r²SCAN+rVV10, for the crystal at rest. Vzz is the tensor's principal value of largest size, in 10²¹ V/m², and η its asymmetry. C_Q is the size of eQVzz/h, for ²⁰¹Hg, which has spin 3/2 and Q = +387 mb. Every atom is held where it was in our DFT code's calculation of the field gradients.", "Hg: Vzz = −10.9 along a and η = 0.39, so ²⁰¹Hg has C_Q = 102 MHz and its NQR line at 52.4 MHz.", "Vzz at other sites: Cu +0.83, Ge +1.33, Te +37.3 (with η = 0.88, so of unsure sign), Se +25.0.", "Spin–orbit coupling is left out, which can move the gradients at and beside Hg and Te.", "The number of sites follows from the structure, which the repeat holds, so it isn't checked.", "In our repeats of about 150 crystals, VASP's gradients of over 10²¹ V/m² at Os to Hg differed in size from those of our DFT code by a median 19%, and were the larger four times in five."]}], "notes_on_the_results": {"notes": ["At Cu, Ge, Te and Se, a coarser mesh of k-points may change the gradient by up to a quarter, or by 0.04 × 10²¹ V/m² where it is small.", "Where the asymmetry is near 1, Vzz's sign and axis say little."]}, "run_times": {"this_property": ["Our DFT code, r²SCAN+rVV10 single point with electric field gradients (8 atoms, 2,025 k-points): 4.9 min on 4 vCPUs (Intel Xeon).", "Our DFT code, r²SCAN+rVV10 single point with electric field gradients on a coarser k-mesh as a check (8 atoms, 972 k-points): 2.2 min on 4 vCPUs (Intel Xeon).", "Together these used 28 vCPU-minutes."]}}